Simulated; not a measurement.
{"material": "YPt₃ on 6H-SiC(000-1)", "family": "contacts to silicon carbide", "design": {"semiconductor": "6H-SiC", "face": "(000-1)", "contact": "YPt3"}, "name": "YPt₃ on 6H-SiC(000-1)", "semiconductor": "6H-SiC", "semiconductor_face": "(000-1)", "contact": "YPt3", "contact_structure": "relaxed from COD 1537937", "contact_space_group": "Pm-3m", "spin": "none, so any magnetic order is left out", "terminating_element": null, "segregated_element": null, "method": "Periodic cells of alternating semiconductor and contact, each with two interfaces and its own orientation of the contact, which takes the strain. The learned potential PET-MAD chose each cell's endings and arrangement. Our DFT code then relaxed all but the semiconductor's middle in r²SCAN (PAW, 480 eV). A barrier joins r²SCAN's Fermi level to the bulk's HSE06 band edges through the electrostatic potential in that middle, with spin–orbit coupling in the valence edge. It is the named face's, and the interface energy is the mean of that face's and the opposite one's. The interface energy is against the bulk semiconductor and the strained contact, whose strain energy is the learned potential's, at the chemical potentials given, which are in the middle of any range that is left free, and against the pure element for any added atoms. That with no reservoir has each cell at the potentials that favour it least, of those that the two crystals allow. A relaxation has settled once its forces are under 0.12 eV/Å and the next step promises under 0.03 eV, or once they are under 0.35 eV/Å and two steps have gained under 0.03 eV.", "check_against_measurements": {"summary": "This method failed its comparison with measurements on such contacts. Against 8 published barriers of cleanly laid or reacted contacts on bare 6H-SiC, it was 0.39 eV off (root mean square), and 0.18 eV too high on average. Seven more, on oxygen-covered 3C-SiC, were 0.71 eV too low. Over all 15, the difference between two contacts was 0.51 eV off, which is worse than the 0.41 eV of predicting none, and had the right sign in only 12 of 23 pairs that differ by 0.2 eV or more. Most compounds, and interface energies, are unchecked. The calculated gaps are 0.11 to 0.14 eV under the measured ones in Hara's thesis (Kyoto University). So these values are this method's, and aren't known to be a real contact's.", "properties": {}}, "notes": ["on this polar face the barrier is rough, as the potential's slope in the semiconductor's middle is followed in a straight line to the face", "every interface is clean and at 0 K; the search lets the outer 3 to 4 Å of each crystal mix, which for a reactive metal can take up most or all of the contact, as that may be only 11 Å thick", "the search is short and can miss the lowest arrangement, and the barriers have no image lowering or band bending", "the k-mesh is shifted to leave out the zone's centre, so states at a band's very edge aren't sampled; a negative barrier means that the Fermi level lies in the band, and its size is rough", "VASP supplied the band edges' small steps from the k-mesh to the true extrema, and the spin–orbit shift", "the search could add or remove outer atoms, so the element that meets the contact needn't be the one that usually ends this face"], "caution": "Some of these results are doubtful; see the notes after them.", "electron_barrier_eV": 1.0, "hole_barrier_eV": 1.91, "hse06_band_gap_eV": 2.91, "interface_energy_J_per_m2": 0.95, "interface_energy_with_no_reservoir_J_per_m2": 1.99, "values_are": "means over the cells", "cells_without_a_result": 0, "barrier_standard_error_eV": 0.27, "barrier_standard_error_is": "from the 0.27 eV by which such a contact's cells usually scatter", "chemical_potentials_against_the_elements_eV": {"Si": -0.36, "C": -0.36, "Y": -2.14, "Pt": -0.71}, "cells": [{"contact_face": "(111)", "contact_strains_percent": [6.2, 6.2], "area_angstrom2": 32.8, "formula": "C36Pt18Si42Y5", "electron_barrier_eV": 1.0, "hole_barrier_eV": 1.91, "interface_energy_J_per_m2": 0.95, "rough_electron_barrier_at_the_opposite_face_eV": 1.48, "k_mesh": [6, 6, 1], "largest_force_eV_per_angstrom": 0.058, "relaxation_settled": true, "thickest_mixed_layer_angstrom": 2.8, "contact_atoms": 23, "contact_atoms_over_3.6_angstrom_from_the_semiconductors": 8, "structure_from_the_learned_potential": {"lattice_angstrom": [[6.153, 0.0, 0.0], [3.077, 5.329, 0.0], [-1.886, 0.927, 38.913]], "species": ["Pt", "Y", "Pt", "Pt", "Si", "Pt", "Y", "Si", "Pt", "Pt", "Si", "Si", "Si", "Si", "C", "C", "C", "C", "Si", "Si", "Si", "Si", "C", "C", "C", "C", "Si", "Si", "Si", "Si", "C", "C", "C", "C", "Si", "Si", "Si", "Si", "C", "C", "C", "C", "Si", "Si", "Si", "Si", "C", "C", "C", "C", "Si", "Si", "Si", "Si", "C", "C", "C", "C", "Si", "Si", "Si", "Si", "C", "C", "C", "C", "Si", "Si", "Si", "Si", "C", "C", "C", "C", "Si", "Si", "Si", "Si", "C", "C", "C", "C", "Si", "Si", "Si", "Si", "Pt", "Pt", "Pt", "Pt", "Pt", "Pt", "Y", "Pt", "Y", "Pt", "Pt", "Pt", "Y", "Pt", "Pt"], "cartesian_positions_angstrom": [[4.814, 3.198, -16.49], [1.708, 2.524, -16.331], [3.302, 0.023, -16.365], [3.117, 4.851, -15.17], [4.691, 1.4, -15.081], [6.639, 2.108, -13.707], [5.652, 4.844, -13.667], [2.457, 3.245, -13.428], [4.072, 1.786, -12.654], [2.964, 5.218, -12.289], [6.117, 1.707, -10.473], [4.489, 4.488, -10.445], [3.126, 1.759, -10.399], [7.787, 4.482, -10.379], [6.14, 3.573, -9.991], [1.547, 0.914, -9.774], [3.077, 3.513, -9.69], [4.622, 0.883, -9.656], [6.145, 3.559, -7.951], [1.536, 0.894, -7.883], [3.08, 3.544, -7.835], [4.623, 0.886, -7.818], [7.673, 2.671, -7.265], [6.146, 5.321, -7.262], [4.632, 2.672, -7.244], [3.09, 5.326, -7.231], [0.007, 0.0, -5.345], [1.529, 2.668, -5.358], [6.15, 5.323, -5.357], [4.625, 2.669, -5.349], [4.615, 0.887, -4.725], [6.154, 3.555, -4.712], [1.541, 0.891, -4.72], [3.076, 3.55, -4.723], [4.615, 0.888, -2.831], [6.153, 3.553, -2.831], [1.538, 0.888, -2.831], [3.077, 3.553, -2.831], [3.077, 1.776, -2.204], [4.615, 4.441, -2.204], [6.153, 1.776, -2.204], [7.692, 4.441, -2.204], [3.077, 1.776, -0.317], [4.615, 4.441, -0.317], [6.153, 1.776, -0.317], [7.692, 4.441, -0.317], [0.0, 0.0, 0.307], [1.538, 2.664, 0.307], [6.153, 5.329, 0.307], [4.615, 2.664, 0.307], [0.0, 0.0, 2.2], [1.538, 2.664, 2.2], [6.153, 5.329, 2.2], [4.615, 2.664, 2.2], [3.077, 1.776, 2.831], [4.615, 4.441, 2.831], [6.153, 1.776, 2.831], [7.692, 4.441, 2.831], [3.076, 1.774, 4.719], [4.614, 4.439, 4.716], [6.154, 1.773, 4.716], [7.693, 4.439, 4.716], [4.616, 0.885, 5.349], [6.153, 3.55, 5.342], [1.537, 0.885, 5.35], [3.077, 3.552, 5.35], [6.153, 3.549, 7.221], [1.534, 0.882, 7.234], [4.618, 0.882, 7.234], [3.076, 3.553, 7.234], [7.688, 2.662, 7.857], [4.618, 2.662, 7.856], [6.153, 5.321, 7.856], [6.153, -0.004, 7.884], [7.691, 2.661, 9.742], [4.616, 2.661, 9.74], [6.153, 5.323, 9.741], [0.001, -0.004, 9.788], [3.076, 3.535, 10.378], [4.603, 0.89, 10.378], [1.55, 0.89, 10.381], [6.152, 3.548, 10.405], [4.355, 1.04, 12.236], [3.077, 3.246, 12.238], [1.802, 1.038, 12.24], [6.155, 3.55, 12.278], [4.513, 4.497, 13.615], [7.794, 4.499, 13.611], [6.154, 1.655, 13.612], [4.482, 0.96, 15.752], [3.079, 3.391, 15.757], [1.654, 0.952, 15.765], [6.159, 3.552, 15.955], [1.588, 2.599, 18.116], [3.049, 5.297, 17.919], [4.574, 2.62, 18.11], [6.13, 5.424, 18.102], [4.652, 4.48, 20.286], [3.17, 1.814, 20.474], [7.562, 4.418, 20.244], [6.135, 1.699, 20.297]]}, "structure_relaxed_in_r2scan": {"lattice_angstrom": [[6.153, 0.0, 0.0], [3.077, 5.329, 0.0], [-1.884, 0.958, 38.915]], "species": ["Pt", "Y", "Pt", "Pt", "Si", "Pt", "Y", "Si", "Pt", "Pt", "Si", "Si", "Si", "Si", "C", "C", "C", "C", "Si", "Si", "Si", "Si", "C", "C", "C", "C", "Si", "Si", "Si", "Si", "C", "C", "C", "C", "Si", "Si", "Si", "Si", "C", "C", "C", "C", "Si", "Si", "Si", "Si", "C", "C", "C", "C", "Si", "Si", "Si", "Si", "C", "C", "C", "C", "Si", "Si", "Si", "Si", "C", "C", "C", "C", "Si", "Si", "Si", "Si", "C", "C", "C", "C", "Si", "Si", "Si", "Si", "C", "C", "C", "C", "Si", "Si", "Si", "Si", "Pt", "Pt", "Pt", "Pt", "Pt", "Pt", "Y", "Pt", "Y", "Pt", "Pt", "Pt", "Y", "Pt", "Pt"], "cartesian_positions_angstrom": [[4.79, 3.271, -16.548], [1.725, 2.509, -16.34], [3.373, 0.024, -16.36], [3.074, 4.856, -15.175], [4.716, 1.486, -15.108], [6.65, 2.098, -13.72], [5.637, 4.827, -13.675], [2.463, 3.267, -13.43], [4.064, 1.813, -12.649], [2.924, 5.246, -12.286], [6.116, 1.689, -10.462], [4.486, 4.481, -10.459], [3.133, 1.749, -10.387], [7.776, 4.477, -10.385], [6.134, 3.559, -9.978], [1.554, 0.906, -9.771], [3.07, 3.504, -9.695], [4.618, 0.875, -9.643], [6.144, 3.555, -7.944], [1.542, 0.892, -7.883], [3.077, 3.537, -7.844], [4.621, 0.882, -7.815], [7.673, 2.667, -7.256], [6.146, 5.316, -7.249], [4.628, 2.669, -7.236], [3.091, 5.32, -7.227], [0.007, -0.004, -5.347], [1.528, 2.666, -5.357], [6.149, 5.32, -5.354], [4.624, 2.669, -5.348], [4.615, 0.886, -4.721], [6.154, 3.553, -4.708], [1.541, 0.89, -4.716], [3.075, 3.548, -4.718], [4.615, 0.888, -2.831], [6.153, 3.553, -2.831], [1.538, 0.888, -2.831], [3.077, 3.553, -2.831], [3.077, 1.776, -2.204], [4.615, 4.441, -2.204], [6.153, 1.776, -2.204], [7.692, 4.441, -2.204], [3.077, 1.776, -0.317], [4.615, 4.441, -0.317], [6.153, 1.776, -0.317], [7.692, 4.441, -0.317], [0.0, 0.0, 0.307], [1.538, 2.664, 0.307], [6.153, 5.329, 0.307], [4.615, 2.664, 0.307], [0.0, 0.0, 2.2], [1.538, 2.664, 2.2], [6.153, 5.329, 2.2], [4.615, 2.664, 2.2], [3.077, 1.776, 2.831], [4.615, 4.441, 2.831], [6.153, 1.776, 2.831], [7.692, 4.441, 2.831], [3.076, 1.775, 4.721], [4.614, 4.44, 4.716], [6.153, 1.775, 4.716], [7.692, 4.44, 4.716], [4.616, 0.886, 5.349], [6.153, 3.552, 5.339], [1.536, 0.886, 5.348], [3.076, 3.553, 5.349], [6.153, 3.551, 7.22], [1.533, 0.884, 7.237], [4.619, 0.884, 7.237], [3.076, 3.556, 7.237], [7.686, 2.665, 7.851], [4.619, 2.665, 7.851], [6.153, 5.322, 7.851], [6.152, -0.002, 7.884], [7.686, 2.665, 9.738], [4.619, 2.665, 9.738], [6.153, 5.322, 9.738], [-0.001, -0.003, 9.797], [3.076, 3.533, 10.373], [4.601, 0.894, 10.372], [1.551, 0.894, 10.373], [6.153, 3.551, 10.407], [4.376, 1.027, 12.241], [3.079, 3.272, 12.242], [1.774, 1.022, 12.242], [6.151, 3.553, 12.302], [4.515, 4.495, 13.638], [7.791, 4.496, 13.629], [6.153, 1.665, 13.633], [4.481, 0.952, 15.768], [3.074, 3.389, 15.77], [1.65, 0.949, 15.773], [6.158, 3.557, 15.964], [1.594, 2.587, 18.102], [3.038, 5.298, 17.917], [4.588, 2.632, 18.111], [6.116, 5.431, 18.101], [4.664, 4.502, 20.29], [3.208, 1.824, 20.444], [7.518, 4.374, 20.226], [6.184, 1.706, 20.3]]}}], "notes_on_the_results": {"notes": ["in its cell the two crystals have mixed, so the interface isn't abrupt: the barrier there is that of the mixed layer found, and not of the contact's own crystal and face, and the interface energy includes the heat of that reaction, as far as this thin cell and short search let it go", "the search could add or remove atoms at the chemical potentials given, as if from a reservoir, and the interface energy includes what that gained; had the two crystals been their only source, with pure elements left over, the same cells would give 1.99 J/m², or less if those elements reacted in turn"]}, "run_times": ["structure search with the learned potential PET-MAD (101 atoms): 519 s on 16 vCPUs (AMD EPYC).", "r²SCAN relaxation in our DFT code (101 atoms): 144 s on 16 vCPUs (AMD EPYC).", "r²SCAN single point in our DFT code (101 atoms): 260 s on 16 vCPUs (AMD EPYC)."]}